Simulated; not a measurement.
{"formula": "TiNbCP", "space_group": "P-3m1", "property": "electric field gradients and quadrupole couplings", "method": {"name": "r²SCAN", "program": "dft", "known_error": "In our tests on 74 crystals, 83 quadrupole couplings of various elements lay typically 10% from the measured ones, and within 25% four times in five, though small ones can be far off."}, "notes": ["The gradients are for atoms at rest. Vzz is the tensor's principal value of largest size. A coupling is the size of eQVzz/h, for the isotope's tabulated quadrupole moment Q (Stone, IAEA, INDC(NDS)-0833, 2021). A site's number counts its element's sites in the structure's order."], "values": {"sites": {"Ti": {"Vzz_1e21_V_per_m2": -0.29, "asymmetry": 0.0, "isotope": "49Ti", "quadrupole_coupling_size_MHz": 1.73, "highest_NQR_line_MHz": 0.372}, "Nb": {"Vzz_1e21_V_per_m2": -1.01, "asymmetry": 0.0, "Vzz_axis": "along c", "isotope": "93Nb", "quadrupole_coupling_size_MHz": 7.85, "highest_NQR_line_MHz": 1.31}, "C1": {"Vzz_1e21_V_per_m2": 0.35, "asymmetry": 0.0}, "C2": {"Vzz_1e21_V_per_m2": 0.4, "asymmetry": 0.0}, "P": {"Vzz_1e21_V_per_m2": -2.13, "asymmetry": 0.0}}}, "structure": {"cell": {"a": 3.251, "c": 11.479}, "sites": [["Ti", "2d", "1/3", "2/3", 0.0992], ["Nb", "2d", "1/3", "2/3", 0.3977], ["C", "1a", 0, 0, 0], ["C", "1b", 0, 0, 0.5], ["P", "2d", "1/3", "2/3", 0.7546]], "relaxed_in": "r²SCAN", "starting_structure": "a calculated one from the Open Quantum Materials Database"}, "ground_state": {"method": "r²SCAN", "program": "dft", "energy_above_hull_meV_per_atom": 13, "magnetic_order": "none"}, "notes_on_the_results": {"notes": ["By Löwdin's projections, Nb's d orbitals hold 4.15 electrons, and dxy + dx²−y² − (dxz + dyz)/2 − dz² is −0.02, with z along the axis of Vzz. These counts move charge from anions to cations, so they compare only between sites with like neighbours, and to about 0.03 electron. A positive imbalance makes Vzz more positive, but uneven p orbitals, which aren't counted, often outweigh it.", "At Ti, C1, C2 and P, a coarser mesh of k-points may change the gradient by up to a quarter, or by 0.04 × 10²¹ V/m² where it is small."]}, "run_times": {"this_property": ["r²SCAN single point with electric field gradients, 2 runs (8 atoms): 11 s (2,178 k-points) and 12 s (4,375 k-points) on 16 vCPUs (Intel Xeon).", "r²SCAN single point (8 atoms, 972 k-points): 21 s on 4 vCPUs (Intel Xeon).", "Together these used 7.5 vCPU-minutes."]}}